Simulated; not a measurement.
{"property": "how strain changes a point defect's energies", "host": "rock-salt TiN", "formula": "TiN", "defect": "P on a site of Ti", "symbol": "P_Ti", "method": "Plane-wave PAW DFT, in a supercell of 128 sites with 6×6×6 k-points, Methfessel–Paxton smearing of 0.2 eV and the defect's own symmetry, at 0 K and without vibrations, dispersion or spin–orbit coupling. It started on that site and was rattled and relaxed, and no other site was searched. PBEsol relaxed the atoms to 0.005 eV/Å without strain, and to 0.01 at each strain of the series. r²SCAN and RPBE each moved the atoms again, without strain. Each method has its own lattice and elastic constants, and its cutoff's middle is 510 eV in PBEsol, 570 eV in r²SCAN and 510 eV in RPBE. Each relaxed cell was searched for lower electronic states of that symmetry. A strained one starts from the unstrained structure and magnetic order, so another form may come lower under strain. Dipoles come from the stress less the perfect supercell's, averaged over the defect's own symmetry.", "known_error": "On about 4×4×4 k-points the main method (PBEsol, or RPBE in Fe, Co and Ni) missed 63 measured volumes of solutes and vacancies in elemental metals by just over 25% of their mean size on average, with every clear sign right, which narrowly fails a mark that was set beforehand. It was worst in iron and for both vacancies that were checked, whose contractions came out about twice the measured ones. No compound was checked. The series' departures from straight lines depend on the k-mesh, and are unsure.", "definitions": "Strain and stress are positive in tension. The conventional cell's a lies along x and its b in the plane of x and y, and tensors are listed as xx, yy, zz, yz, xz and xy. The elastic dipole is minus the formation energy's slope in the strain, with the atoms' chemical potentials fixed. The relaxation volume is that energy's slope in the pressure, where 1 Å³ is 6.24 meV/GPa. It's the crystal's change of volume at a fixed number of sites. An atom's listed neighbours are only its nearest, and may leave out bonds that are over about a tenth longer. Under biaxial strain the crystal is a film on the named plane with a free face, and under uniaxial stress a bar along the named direction with free sides, both by linear elasticity.", "notes": [], "host_crystal": {"space_group": "Fm-3m", "a_b_c_Å": {"PBEsol": [4.204, 4.204, 4.204], "r²SCAN": [4.232, 4.232, 4.232], "RPBE": [4.274, 4.274, 4.274]}, "volume_per_atom_Å3": {"PBEsol": 9.29, "r²SCAN": 9.47, "RPBE": 9.76}, "bulk_modulus_GPa": {"PBEsol": 301, "r²SCAN": 296, "RPBE": 262}, "elastic_constants_in_PBEsol_GPa": {"C11": 644, "C12": 129, "C44": 173}}, "structure_in_PBEsol": {"point_group_within_0.04_Å": "m-3m", "in_words": "One P has 6 N at 1.91 Å, and lies on a site of Ti, which in the perfect crystal has 6 neighbours at a mean 2.10 Å.", "nearest_atoms_Å": ["P 0.00 0.00 0.00", "N 1.91 0.00 0.00", "N 0.00 0.00 -1.91", "N 0.00 0.00 1.91", "N 0.00 -1.91 0.00", "N 0.00 1.91 0.00", "N -1.91 0.00 0.00"]}, "Bader_charges_and_volumes_in_PBEsol": "P +2.27 e and 5.8 Å³; the perfect host's N -1.73 e and 10.8 Å³; the perfect host's Ti +1.73 e and 7.8 Å³", "elastic_dipole_eV": {"PBEsol": [-3.5, -3.5, -3.5, 0.0, 0.0, 0.0], "r²SCAN": [-3.6, -3.6, -3.6, 0.0, 0.0, 0.0], "RPBE": [-2.7, -2.7, -2.7, 0.0, 0.0, 0.0]}, "relaxation_volume_Å3": {"PBEsol": -1.9, "r²SCAN": -2.0, "RPBE": -1.7}, "slopes_of_the_formation_energy": {"meV_per_%_of_biaxial_strain": {"(0 0 1)": {"PBEsol": 57, "r²SCAN": 57, "RPBE": 42}}, "meV_per_%_of_strain_under_uniaxial_stress": {"[1 0 0]": {"PBEsol": 24, "r²SCAN": 23, "RPBE": 17}}}, "agreement_of_the_methods": "Each of the defect's volumes and slopes has 3 methods. Of the 3 that aren't close to zero, they agree on every sign, and their range is a median 26% of the largest size.", "series_in_PBEsol": {"hydrostatic_pressure": {"volume_change_%": [-1.5, 0.0, 1.5], "pressure_GPa": [4.67, 0.0, -4.36], "defect": {"change_in_formation_energy_meV": [-57, 0, 49], "mean_distance_from_P_to_its_6_nearest_N_Å": [1.894, 1.906, 1.918]}}, "biaxial_strain_on_(0 0 1)": {"strain_%": [-2.0, -1.0, 0.0, 1.0, 2.0], "stress_GPa": [-16.43, -7.69, 0.0, 6.76, 12.67], "volume_change_per_unit_strain": 1.6, "defect": {"change_in_formation_energy_meV": [-156, -66, 0, 48, 76], "mean_distance_from_P_to_its_6_nearest_N_Å": [1.879, 1.893, 1.906, 1.918, 1.93]}}, "uniaxial_stress_along_[1 0 0]": {"strain_%": [-1.0, 0.0, 1.0], "stress_GPa": [-6.35, 0.0, 5.67], "volume_change_per_unit_strain": 0.67, "defect": {"change_in_formation_energy_meV": [-28, 0, 20], "mean_distance_from_P_to_its_6_nearest_N_Å": [1.9, 1.906, 1.911]}}}, "run_times": ["PBEsol relaxation, in the DFT code (128 atoms): 89 s on 32 vCPUs (AMD EPYC 9755).", "PBEsol relaxation and search for lower states of the perfect supercell, in the DFT code (128 atoms): 64 s on 32 vCPUs (AMD EPYC).", "PBEsol relaxation and search for lower states, in the DFT code (128 atoms): 175 s on 32 vCPUs (AMD EPYC).", "PBEsol relaxations and searches for lower states under strain of the perfect supercell, in the DFT code, 3 runs (128 atoms): 137 to 483 s each on 32 vCPUs (AMD EPYC).", "PBEsol relaxations and searches for lower states under strain, in the DFT code, 3 runs (128 atoms): 562 to 1,471 s each on 32 vCPUs (AMD EPYC, AMD EPYC 9755, Intel Xeon).", "r²SCAN relaxation and search for lower states of the perfect supercell, in the DFT code (128 atoms): 95 s on 32 vCPUs (AMD EPYC).", "r²SCAN relaxation and search for lower states, in the DFT code (128 atoms): 238 s on 32 vCPUs (AMD EPYC).", "RPBE relaxation and search for lower states of the perfect supercell, in the DFT code (128 atoms): 60 s on 32 vCPUs (AMD EPYC).", "RPBE relaxation and search for lower states, in the DFT code (128 atoms): 326 s on 32 vCPUs (AMD EPYC)."]}